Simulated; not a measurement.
{"material": "monolayer phosphorene on W(110)", "family": "contacts to monolayer semiconductors", "design": {"channel": "phosphorene", "contact": "W", "face": null}, "system": "monolayer phosphorene on W(110)", "channel": "phosphorene", "contact": "W", "contact_structure": "bcc", "contact_face": "(110)", "method": "One unstrained sheet on a slab of the contact, relaxed in r²SCAN+rVV10 by our DFT code, with 0.1 eV of Gaussian smearing, from a structure that the learned potential PET-MAD had chosen and relaxed. The free sheet's HSE06 band edges, with spin–orbit shifts from r²SCAN in VASP, are placed by the electrostatic potential at the sheet's innermost atoms. The values are the cells' weighted mean.", "check_against_measurements": {"summary": "Against published spectra of 18 monolayers on clean conductors (such as those of Bruix et al.), hole barriers were 0.20 eV off (root mean square, and 0.64 at worst), and the change from one channel to another 0.13 eV off, while three monolayer transistors' electron barriers (Xing et al. and Liu et al.) were 0.16 to 0.63 eV under the calculated ones. The change from one contact to another is much less sure: in those spectra it was 0.23 eV off, no better than predicting no change (0.20), and in devices, mostly of thicker flakes that were calculated as one sheet, it was 0.34 eV off against 0.42, a gain that rests on one laboratory's series, with only 5 of 14 large calculated changes measured at half their size or more. One more measured contact gave no result, as its relaxation didn't settle. A later comparison, with one spectrum each of MoSSe, WSSe, PtTe₂, phosphorene, arsenene and PbI₂ (such as that of Sakano et al.), was worse: their hole barriers were 0.38 eV off (0.73 for phosphorene), and a change of channel 0.41 eV, against 0.73 for predicting none. Beyond those, only the dichalcogenides of Mo and W, PtSe₂, InSe and GaSe were compared. The other properties, the metallic compounds and most of the other contacts weren't.", "properties": {"electron barrier": {"bar": "missed, with an error of 0.23 eV in a change of contact in spectra, against 0.20 for predicting no change, though it met the bar in devices and, over all the spectra, for a change of channel", "least_change_taken_as_resolved": "0.45 eV"}, "hole barrier": {"bar": "missed, with an error of 0.23 eV in a change of contact in spectra, against 0.20 for predicting no change, though it met the bar in devices and, over all the spectra, for a change of channel", "least_change_taken_as_resolved": "0.45 eV"}}, "failed": {"a barrier's change between two contacts, against spectra": "an error in a change of 0.23 eV, against a bar of 0.40 and 0.20 for predicting no change, though it beat that against devices"}}, "limits": "This is an ideal, clean and static contact to an undoped sheet, unlike a metal that is evaporated straight onto one. The free sheet's edges are moved rigidly, which leaves out the contact's screening of the gap and the mixing of their states. Barriers read from transistors can be far lower. Only pure Fe, Co and Ni have spin, and no charge density wave is looked for, though a contact's free top layer can relax into one. The sheet can shift one thin slab's work function by up to about 0.3 eV.", "caution": "Some of these results are doubtful; see the notes after them.", "definitions": "The electron barrier is the sheet's conduction edge less the Fermi level, and the hole barrier the Fermi level less its valence edge. The spacing is between the two facing planes of atoms. The work of separation parts the two without letting either relax.", "free_sheet": {"structure": "black phosphorus", "lattice_A": [3.287, 4.587], "ionisation_energy_eV": 5.432, "electron_affinity_eV": 3.915}, "values": {"electron_barrier_eV": 0.573, "hole_barrier_eV": 0.944, "work_function_of_slab_underside_eV": 4.962, "vacuum_level_change_on_adding_sheet_eV": -0.583, "rigid_work_of_separation_J_per_m2": 4.635, "spacing_between_outer_planes_A": 2.031}, "cells": [{"contact_thickness": "4 planes", "contact_strains": [0.0086, -0.0047], "area_A2": 120.59, "weight": 0.5, "values": {"electron_barrier_eV": 0.566, "hole_barrier_eV": 0.951, "work_function_of_slab_underside_eV": 4.975, "vacuum_level_change_on_adding_sheet_eV": -0.603, "rigid_work_of_separation_J_per_m2": 4.64, "spacing_between_outer_planes_A": 2.027}, "largest_force_eV_per_A": 0.028, "structure_from_learned_potential": {"cell_A": [[6.573, 9.173, 0.0], [-6.573, 9.173, 0.0], [0.0, 0.0, 25.064]], "symbols": ["P", "P", "P", "P", "P", "P", "P", "P", "P", "P", "P", "P", "P", "P", "P", "P", "P", "P", "P", "P", "P", "P", "P", "P", "P", "P", "P", "P", "P", "P", "P", "P", "W", "W", "W", "W", "W", "W", "W", "W", "W", "W", "W", "W", "W", "W", "W", "W", "W", "W", "W", "W", "W", "W", "W", "W", "W", "W", "W", "W", "W", "W", "W", "W", "W", "W", "W", "W", "W", "W", "W", "W", "W", "W", "W", "W", "W", "W", "W", "W", "W", "W", "W", "W", "W", "W", "W", "W", "W", "W", "W", "W", "W", "W", "W", "W", "W", "W", "W", "W"], "positions_A": [[-3.996, 17.246, 17.734], [-2.48, 18.849, 17.801], [-2.801, 19.388, 15.622], [-3.991, 21.176, 15.456], [-4.164, 21.666, 17.684], [-2.46, 23.033, 18.004], [-2.484, 24.095, 16.045], [-4.11, 25.486, 16.004], [-0.81, 12.634, 17.994], [0.831, 14.004, 17.714], [1.012, 14.765, 15.505], [-1.003, 17.192, 15.381], [-0.854, 17.376, 17.572], [0.831, 18.783, 17.719], [1.055, 19.301, 15.539], [-0.745, 22.068, 15.138], [-0.727, 21.807, 17.364], [0.808, 23.308, 17.968], [0.881, 24.369, 15.967], [-0.933, 25.57, 16.016], [-0.826, 26.452, 18.064], [0.876, 27.794, 17.641], [0.516, 28.093, 15.408], [-0.711, 29.901, 15.811], [2.407, 17.276, 18.02], [4.075, 18.711, 17.964], [4.011, 19.546, 15.844], [2.401, 21.014, 15.794], [2.529, 21.951, 17.865], [4.244, 23.27, 17.417], [4.496, 23.2, 15.178], [2.532, 25.71, 15.539], [-0.502, 15.543, 13.784], [-3.443, 12.505, 13.6], [-0.701, 12.789, 13.66], [1.893, 13.499, 13.646], [-3.81, 9.692, 13.695], [-1.163, 10.187, 13.567], [1.609, 10.771, 13.57], [4.38, 11.469, 13.648], [-4.271, 7.073, 13.552], [-1.54, 7.554, 13.589], [1.119, 8.067, 13.624], [3.874, 8.687, 13.775], [-2.086, 5.027, 13.668], [0.662, 5.307, 13.648], [3.295, 6.001, 13.547], [0.538, 2.606, 13.549], [0.051, -0.01, 13.581], [5.027, 7.554, 11.386], [1.933, 4.317, 11.386], [-1.933, 14.029, 11.386], [0.773, 14.569, 11.386], [-5.027, 10.792, 11.386], [-2.32, 11.331, 11.386], [0.387, 11.871, 11.386], [3.093, 12.411, 11.386], [-5.413, 8.094, 11.386], [-2.707, 8.634, 11.386], [0.0, 9.173, 11.386], [2.707, 9.713, 11.386], [-3.093, 5.936, 11.386], [-0.387, 6.475, 11.386], [2.32, 7.015, 11.386], [-0.773, 3.777, 11.386], [5.413, 10.252, 11.386], [3.867, 8.634, 9.155], [0.773, 5.396, 9.155], [3.48, 5.936, 9.155], [-0.387, 15.648, 9.155], [0.387, 2.698, 9.155], [-3.48, 12.411, 9.155], [-0.773, 12.95, 9.155], [1.933, 13.49, 9.155], [6.573, 9.173, 9.155], [-3.867, 9.713, 9.155], [-1.16, 10.252, 9.155], [1.547, 10.792, 9.155], [-4.253, 7.015, 9.155], [-1.547, 7.554, 9.155], [1.16, 8.094, 9.155], [-1.933, 4.856, 9.155], [4.253, 11.331, 9.155], [2.707, 9.713, 7.0], [-0.387, 6.475, 7.0], [2.32, 7.015, 7.0], [5.027, 7.554, 7.0], [-0.773, 3.777, 7.0], [1.933, 4.317, 7.0], [-1.933, 14.029, 7.0], [0.773, 14.569, 7.0], [5.413, 10.252, 7.0], [-5.027, 10.792, 7.0], [-2.32, 11.331, 7.0], [0.387, 11.871, 7.0], [-5.413, 8.094, 7.0], [-2.707, 8.634, 7.0], [0.0, 9.173, 7.0], [-3.093, 5.936, 7.0], [3.093, 12.411, 7.0]]}, "structure_after_dft": {"cell_A": [[6.573, 9.173, 0.0], [-6.573, 9.173, 0.0], [0.0, 0.0, 25.064]], "symbols": ["P", "P", "P", "P", "P", "P", "P", "P", "P", "P", "P", "P", "P", "P", "P", "P", "P", "P", "P", "P", "P", "P", "P", "P", "P", "P", "P", "P", "P", "P", "P", "P", "W", "W", "W", "W", "W", "W", "W", "W", "W", "W", "W", "W", "W", "W", "W", "W", "W", "W", "W", "W", "W", "W", "W", "W", "W", "W", "W", "W", "W", "W", "W", "W", "W", "W", "W", "W", "W", "W", "W", "W", "W", "W", "W", "W", "W", "W", "W", "W", "W", "W", "W", "W", "W", "W", "W", "W", "W", "W", "W", "W", "W", "W", "W", "W", "W", "W", "W", "W"], "positions_A": [[-4.024, 17.21, 17.731], [-2.51, 18.824, 17.8], [-2.939, 19.401, 15.625], [-4.047, 21.191, 15.505], [-4.28, 21.668, 17.771], [-2.536, 23.024, 17.992], [-2.546, 24.098, 16.036], [-4.156, 25.484, 15.994], [-0.901, 12.61, 18.026], [0.745, 14.011, 17.765], [0.977, 14.756, 15.525], [-1.018, 17.19, 15.356], [-0.885, 17.367, 17.565], [0.8, 18.785, 17.733], [1.05, 19.295, 15.555], [-0.796, 22.016, 15.159], [-0.812, 21.77, 17.396], [0.712, 23.306, 17.965], [0.792, 24.364, 15.999], [-1.007, 25.562, 16.069], [-0.89, 26.444, 18.093], [0.849, 27.768, 17.651], [0.448, 28.081, 15.418], [-0.738, 29.869, 15.814], [2.386, 17.276, 18.008], [4.039, 18.752, 17.994], [3.983, 19.542, 15.87], [2.389, 20.993, 15.778], [2.448, 21.954, 17.825], [4.192, 23.263, 17.416], [4.459, 23.17, 15.17], [2.451, 25.674, 15.54], [-0.503, 15.524, 13.765], [-3.455, 12.516, 13.598], [-0.703, 12.781, 13.661], [1.877, 13.487, 13.669], [-3.782, 9.672, 13.725], [-1.16, 10.198, 13.527], [1.585, 10.779, 13.547], [4.369, 11.428, 13.584], [-4.259, 7.037, 13.544], [-1.515, 7.552, 13.592], [1.141, 8.079, 13.624], [3.922, 8.725, 13.738], [-2.102, 4.994, 13.674], [0.625, 5.292, 13.644], [3.253, 6.059, 13.58], [0.548, 2.582, 13.573], [0.058, -0.01, 13.567], [5.027, 7.554, 11.39], [1.933, 4.317, 11.39], [-1.933, 14.029, 11.39], [0.773, 14.569, 11.39], [-5.027, 10.792, 11.39], [-2.32, 11.331, 11.39], [0.387, 11.871, 11.39], [3.093, 12.411, 11.39], [-5.413, 8.094, 11.39], [-2.707, 8.634, 11.39], [0.0, 9.173, 11.39], [2.707, 9.713, 11.39], [-3.093, 5.936, 11.39], [-0.387, 6.475, 11.39], [2.32, 7.015, 11.39], [-0.773, 3.777, 11.39], [5.413, 10.252, 11.39], [3.867, 8.634, 9.155], [0.773, 5.396, 9.155], [3.48, 5.936, 9.155], [-0.387, 15.648, 9.155], [0.387, 2.698, 9.155], [-3.48, 12.411, 9.155], [-0.773, 12.95, 9.155], [1.933, 13.49, 9.155], [6.573, 9.173, 9.155], [-3.867, 9.713, 9.155], [-1.16, 10.252, 9.155], [1.547, 10.792, 9.155], [-4.253, 7.015, 9.155], [-1.547, 7.554, 9.155], [1.16, 8.094, 9.155], [-1.933, 4.856, 9.155], [4.253, 11.331, 9.155], [2.707, 9.713, 6.999], [-0.387, 6.475, 6.999], [2.32, 7.015, 6.999], [5.027, 7.554, 6.999], [-0.773, 3.777, 6.999], [1.933, 4.317, 6.999], [-1.933, 14.029, 6.999], [0.773, 14.569, 6.999], [5.413, 10.252, 6.999], [-5.027, 10.792, 6.999], [-2.32, 11.331, 6.999], [0.387, 11.871, 6.999], [-5.413, 8.094, 6.999], [-2.707, 8.634, 6.999], [0.0, 9.173, 6.999], [-3.093, 5.936, 6.999], [3.093, 12.411, 6.999]]}}, {"contact_thickness": "5 planes", "contact_strains": [0.0086, -0.0047], "area_A2": 120.59, "weight": 0.5, "values": {"electron_barrier_eV": 0.579, "hole_barrier_eV": 0.938, "work_function_of_slab_underside_eV": 4.95, "vacuum_level_change_on_adding_sheet_eV": -0.562, "rigid_work_of_separation_J_per_m2": 4.63, "spacing_between_outer_planes_A": 2.034}, "largest_force_eV_per_A": 0.022, "structure_from_learned_potential": {"cell_A": [[6.573, 9.173, 0.0], [-6.573, 9.173, 0.0], [0.0, 0.0, 27.309]], "symbols": ["P", "P", "P", "P", "P", "P", "P", "P", "P", "P", "P", "P", "P", "P", "P", "P", "P", "P", "P", "P", "P", "P", "P", "P", "P", "P", "P", "P", "P", "P", "P", "P", "W", "W", "W", "W", "W", "W", "W", "W", "W", "W", "W", "W", "W", "W", "W", "W", "W", "W", "W", "W", "W", "W", "W", "W", "W", "W", "W", "W", "W", "W", "W", "W", "W", "W", "W", "W", "W", "W", "W", "W", "W", "W", "W", "W", "W", "W", "W", "W", "W", "W", "W", "W", "W", "W", "W", "W", "W", "W", "W", "W", "W", "W", "W", "W", "W", "W", "W", "W", "W", "W", "W", "W", "W", "W", "W", "W", "W", "W", "W", "W", "W", "W", "W", "W", "W"], "positions_A": [[-1.29, 17.786, 19.978], [0.227, 19.389, 20.045], [-0.096, 19.929, 17.867], [-1.285, 21.716, 17.702], [-1.457, 22.206, 19.93], [0.249, 23.571, 20.25], [0.226, 24.634, 18.29], [-1.4, 26.026, 18.248], [1.898, 13.175, 20.239], [3.539, 14.544, 19.961], [3.72, 15.306, 17.751], [1.704, 17.733, 17.625], [1.854, 17.917, 19.816], [3.54, 19.324, 19.962], [3.762, 19.843, 17.782], [1.962, 22.607, 17.383], [1.98, 22.344, 19.609], [3.515, 23.846, 20.212], [3.589, 24.908, 18.212], [1.776, 26.11, 18.261], [1.881, 26.991, 20.309], [3.582, 28.333, 19.886], [3.222, 28.633, 17.653], [1.995, 30.44, 18.056], [5.115, 17.817, 20.263], [6.783, 19.251, 20.209], [6.718, 20.086, 18.089], [5.109, 21.555, 18.039], [5.237, 22.491, 20.11], [6.952, 23.81, 19.662], [7.202, 23.741, 17.422], [5.238, 26.251, 17.783], [-0.57, 15.715, 15.79], [-3.331, 12.321, 15.789], [-0.736, 13.046, 15.844], [2.006, 13.33, 15.902], [-3.816, 9.704, 15.824], [-1.104, 10.233, 15.937], [1.542, 10.728, 15.809], [4.315, 11.311, 15.813], [-4.367, 6.911, 16.028], [-1.565, 7.613, 15.795], [1.167, 8.095, 15.832], [3.826, 8.608, 15.866], [-1.973, 4.866, 15.89], [0.622, 5.566, 15.91], [3.369, 5.848, 15.892], [0.51, 2.835, 15.891], [0.008, 0.054, 16.018], [5.027, 7.554, 13.632], [1.933, 4.317, 13.632], [-1.933, 14.029, 13.632], [0.773, 14.569, 13.632], [-5.027, 10.792, 13.632], [-2.32, 11.331, 13.632], [0.387, 11.871, 13.632], [3.093, 12.411, 13.632], [-5.413, 8.094, 13.632], [-2.707, 8.634, 13.632], [0.0, 9.173, 13.632], [2.707, 9.713, 13.632], [-3.093, 5.936, 13.632], [-0.387, 6.475, 13.632], [2.32, 7.015, 13.632], [-0.773, 3.777, 13.632], [5.413, 10.252, 13.632], [3.867, 8.634, 11.392], [0.773, 5.396, 11.392], [3.48, 5.936, 11.392], [-0.387, 15.648, 11.392], [0.387, 2.698, 11.392], [-3.48, 12.411, 11.392], [-0.773, 12.95, 11.392], [1.933, 13.49, 11.392], [6.573, 9.173, 11.392], [-3.867, 9.713, 11.392], [-1.16, 10.252, 11.392], [1.547, 10.792, 11.392], [-4.253, 7.015, 11.392], [-1.547, 7.554, 11.392], [1.16, 8.094, 11.392], [-1.933, 4.856, 11.392], [4.253, 11.331, 11.392], [2.707, 9.713, 9.155], [-0.387, 6.475, 9.155], [2.32, 7.015, 9.155], [5.027, 7.554, 9.155], [-0.773, 3.777, 9.155], [1.933, 4.317, 9.155], [-1.933, 14.029, 9.155], [0.773, 14.569, 9.155], [5.413, 10.252, 9.155], [-5.027, 10.792, 9.155], [-2.32, 11.331, 9.155], [0.387, 11.871, 9.155], [-5.413, 8.094, 9.155], [-2.707, 8.634, 9.155], [0.0, 9.173, 9.155], [-3.093, 5.936, 9.155], [3.093, 12.411, 9.155], [1.547, 10.792, 7.0], [-1.547, 7.554, 7.0], [1.16, 8.094, 7.0], [3.867, 8.634, 7.0], [-1.933, 4.856, 7.0], [0.773, 5.396, 7.0], [3.48, 5.936, 7.0], [-0.387, 15.648, 7.0], [4.253, 11.331, 7.0], [0.387, 2.698, 7.0], [-3.48, 12.411, 7.0], [-0.773, 12.95, 7.0], [6.573, 9.173, 7.0], [-3.867, 9.713, 7.0], [-1.16, 10.252, 7.0], [-4.253, 7.015, 7.0], [1.933, 13.49, 7.0]]}, "structure_after_dft": {"cell_A": [[6.573, 9.173, 0.0], [-6.573, 9.173, 0.0], [0.0, 0.0, 27.309]], "symbols": ["P", "P", "P", "P", "P", "P", "P", "P", "P", "P", "P", "P", "P", "P", "P", "P", "P", "P", "P", "P", "P", "P", "P", "P", "P", "P", "P", "P", "P", "P", "P", "P", "W", "W", "W", "W", "W", "W", "W", "W", "W", "W", "W", "W", "W", "W", "W", "W", "W", "W", "W", "W", "W", "W", "W", "W", "W", "W", "W", "W", "W", "W", "W", "W", "W", "W", "W", "W", "W", "W", "W", "W", "W", "W", "W", "W", "W", "W", "W", "W", "W", "W", "W", "W", "W", "W", "W", "W", "W", "W", "W", "W", "W", "W", "W", "W", "W", "W", "W", "W", "W", "W", "W", "W", "W", "W", "W", "W", "W", "W", "W", "W", "W", "W", "W", "W", "W"], "positions_A": [[-1.316, 17.744, 19.976], [0.209, 19.345, 20.042], [-0.258, 19.907, 17.871], [-1.336, 21.717, 17.733], [-1.563, 22.215, 20.0], [0.16, 23.585, 20.233], [0.181, 24.639, 18.263], [-1.429, 26.027, 18.226], [1.807, 13.145, 20.242], [3.453, 14.551, 19.988], [3.7, 15.298, 17.76], [1.7, 17.735, 17.587], [1.834, 17.891, 19.799], [3.525, 19.296, 19.974], [3.746, 19.848, 17.796], [1.914, 22.521, 17.464], [1.884, 22.314, 19.699], [3.42, 23.852, 20.239], [3.49, 24.893, 18.265], [1.71, 26.116, 18.307], [1.83, 26.994, 20.334], [3.568, 28.316, 19.874], [3.153, 28.616, 17.646], [1.958, 30.406, 18.061], [5.112, 17.79, 20.252], [6.748, 19.288, 20.244], [6.675, 20.081, 18.124], [5.084, 21.533, 18.021], [5.146, 22.489, 20.078], [6.886, 23.798, 19.661], [7.166, 23.712, 17.415], [5.149, 26.186, 17.78], [-0.597, 15.754, 15.805], [-3.397, 12.37, 15.761], [-0.766, 13.044, 15.836], [1.999, 13.321, 15.905], [-3.808, 9.738, 15.803], [-1.09, 10.223, 15.966], [1.548, 10.736, 15.76], [4.296, 11.307, 15.782], [-4.364, 6.886, 16.017], [-1.546, 7.581, 15.778], [1.182, 8.094, 15.828], [3.849, 8.612, 15.863], [-1.986, 4.855, 15.909], [0.656, 5.506, 15.923], [3.353, 5.875, 15.881], [0.469, 2.789, 15.838], [0.055, 0.074, 15.977], [5.027, 7.554, 13.624], [1.933, 4.317, 13.624], [-1.933, 14.029, 13.624], [0.773, 14.569, 13.624], [-5.027, 10.792, 13.624], [-2.32, 11.331, 13.624], [0.387, 11.871, 13.624], [3.093, 12.411, 13.624], [-5.413, 8.094, 13.624], [-2.707, 8.634, 13.624], [0.0, 9.173, 13.624], [2.707, 9.713, 13.624], [-3.093, 5.936, 13.624], [-0.387, 6.475, 13.624], [2.32, 7.015, 13.624], [-0.773, 3.777, 13.624], [5.413, 10.252, 13.624], [3.867, 8.634, 11.4], [0.773, 5.396, 11.4], [3.48, 5.936, 11.4], [-0.387, 15.648, 11.4], [0.387, 2.698, 11.4], [-3.48, 12.411, 11.4], [-0.773, 12.95, 11.4], [1.933, 13.49, 11.4], [6.573, 9.173, 11.4], [-3.867, 9.713, 11.4], [-1.16, 10.252, 11.4], [1.547, 10.792, 11.4], [-4.253, 7.015, 11.4], [-1.547, 7.554, 11.4], [1.16, 8.094, 11.4], [-1.933, 4.856, 11.4], [4.253, 11.331, 11.4], [2.707, 9.713, 9.159], [-0.387, 6.475, 9.159], [2.32, 7.015, 9.159], [5.027, 7.554, 9.159], [-0.773, 3.777, 9.159], [1.933, 4.317, 9.159], [-1.933, 14.029, 9.159], [0.773, 14.569, 9.159], [5.413, 10.252, 9.159], [-5.027, 10.792, 9.159], [-2.32, 11.331, 9.159], [0.387, 11.871, 9.159], [-5.413, 8.094, 9.159], [-2.707, 8.634, 9.159], [0.0, 9.173, 9.159], [-3.093, 5.936, 9.159], [3.093, 12.411, 9.159], [1.547, 10.792, 7.003], [-1.547, 7.554, 7.003], [1.16, 8.094, 7.003], [3.867, 8.634, 7.003], [-1.933, 4.856, 7.003], [0.773, 5.396, 7.003], [3.48, 5.936, 7.003], [-0.387, 15.648, 7.003], [4.253, 11.331, 7.003], [0.387, 2.698, 7.003], [-3.48, 12.411, 7.003], [-0.773, 12.95, 7.003], [6.573, 9.173, 7.003], [-3.867, 9.713, 7.003], [-1.16, 10.252, 7.003], [-4.253, 7.015, 7.003], [1.933, 13.49, 7.003]]}}], "notes_on_the_results": {"notes": ["in the first cell, the atoms of the sheet's lowest plane lie from 1.54 to 2.44 Å over the contact's top plane, and the barriers are means over places that differ by up to 0.55 eV", "in the second cell, the atoms of the sheet's lowest plane lie from 1.55 to 2.45 Å over the contact's top plane, and the barriers are means over places that differ by up to 0.49 eV", "a bond in the sheet has changed by over 10%, so the barriers only say where the free sheet's edges would lie"]}, "run_times": ["starting structure from the learned potential PET-MAD, 2 runs (100 to 117 atoms): 113 to 148 s each on 16 vCPUs (AMD EPYC).", "r²SCAN+rVV10 relaxation in our DFT code, 2 runs (100 to 117 atoms): 380 to 640 s each on 60 vCPUs (Intel Xeon).", "r²SCAN+rVV10 single point in our DFT code, 2 runs (100 to 117 atoms): 133 to 211 s each on 60 vCPUs (AMD EPYC).", "r²SCAN+rVV10 single points on the whole and its two parts in our DFT code, 2 runs (100 to 117 atoms): 294 to 502 s each on 60 vCPUs (AMD EPYC, Intel Xeon)."]}